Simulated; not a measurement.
{"formula": "Li3FeO2F2", "space_group": "P2/c", "property": "effective masses", "method": {"name": "r²SCAN+U without spin–orbit coupling or phonons, as the bare bands' conductivity masses, averaged over each edge's carriers at 300 K", "program": "The DFT code and BoltzTraP2 26.3.1"}, "notes": ["A carrier's mass is the harmonic mean over directions.", "The distance to the next band is the least at one k-point, among the states within 0.1 eV of the edge.", "The moments are held in their order, which a real crystal may have lost at 300 K. Another order, even of nearly the same energy, can halve or double a heavy mass.", "Values are capped at 50 mₑ. A heavier mass is only rough, and the interpolation's noise can make it far too light.", "These masses can depend strongly on the U, and with the same U two codes differed by a quarter in one of our tests. Real carriers in such a crystal may hop as small polarons, which are left out.", "The remaining notes are on the crystal's structure and ground state.", "In our tests on oxides, the gap in r²SCAN with a U missed measured ones by 0.5 eV on average, and was about as often too wide as too narrow.", "r²SCAN+U can choose the wrong magnetic order, or give one to a crystal that really has none."], "caution": "Some of these results are doubtful; see the notes after them.", "values": {"electron_mass_mₑ": 7.6, "electron_masses_by_direction_mₑ": {"along c": 2.5, "along b": "over 50", "normal to the bc plane": "over 50"}, "electron_density_of_states_mass_mₑ": 21, "effective_density_of_conduction_states_at_300_K_per_cm3": 2.4e+21, "distance_to_the_next_conduction_band_of_its_spin_eV": 0.0, "hole_mass_mₑ": 24, "hole_masses_by_direction_mₑ": {"at 2° from c": 11, "at 2° from the normal to the bc plane": "over 50", "along b": "over 50"}, "hole_density_of_states_mass_mₑ": 18, "effective_density_of_valence_states_at_300_K_per_cm3": 2e+21, "distance_to_the_next_valence_band_of_its_spin_eV": 0.0}, "structure": {"cell": {"a": 5.027, "b": 5.847, "c": 5.051, "beta": 108.83}, "sites": [["Li", "2e", 0, 0.1169, 0.25], ["Li", "2e", 0, 0.64, 0.25], ["Li", "2f", 0.5, 0.3735, 0.25], ["Fe", "2f", 0.5, 0.9001, 0.25], ["O", "4g", 0.2652, 0.1241, 0.9938], ["F", "4g", 0.2525, 0.3784, 0.5092]], "relaxed_in": "r²SCAN+U (U = 2.5 eV on Fe)", "starting_structure": "a calculated one from the Materials Project"}, "ground_state": {"method": "r²SCAN+U", "program": "dft", "energy_above_hull_meV_per_atom": 83, "magnetic_order": "antiferromagnetic"}, "notes_on_the_results": {"notes": ["Electrons: 2.53 mₑ along c, over 2400 along b and over 2400 normal to the bc plane, with a harmonic mean of 7.57. Their density-of-states mass, with all bands and valleys, is 20.9 mₑ. At the edge's own wavevector, the next band of its spin lies 0.21 eV higher. Among the states within 0.1 eV of the edge, that vertical distance falls to zero.", "Holes: 10.7 mₑ at 2° from c, 56 at 2° from the normal to the bc plane and 63 along b, with a harmonic mean of 23.6. Their density-of-states mass, with all bands and valleys, is 18.5 mₑ. At the edge's own wavevector, the next band of its spin lies 0.04 eV lower. Among the states within 0.1 eV of the edge, that vertical distance falls to zero.", "The magnetic cell is twice as large as the crystal's primitive cell. That folds the bands, so the next band can be the same one, brought from another wavevector."], "on_the_method": {"known_error": "We have no test on magnets or on bands as narrow as its electrons' and holes', whose masses depend strongly on the functional and the U, and whose real carriers often hop as small polarons."}}, "run_times": {"this_property": ["r²SCAN+U single point with band energies, 6 runs (32 atoms, 192 k-points, spin-polarised): from 21 s (bands at 1 k-point) to 2.2 min (bands at 320 k-points) on 16 vCPUs (Intel Xeon), summing to 7.6 min.", "BoltzTraP2, band interpolation and Boltzmann transport (32 atoms, 16 bands, 563 irreducible k-points): 8 s on 4 vCPUs (Intel Xeon).", "Together these used 2.0 vCPU-hours."]}}